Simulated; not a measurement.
{"formula": "Zn3Rh3O8", "space_group": "R-3m", "property": "relaxed structure and formation energy", "method": {"name": "r²SCAN", "program": "dft", "known_error": "On oxides and halides in our tests, it missed measured formation enthalpies by 0.07 eV per atom and volumes by 1% on average. Its competing phases and elements may have used any of our builds. Put on one zero, their energies agreed within 0.13 meV per atom in nine of ten, but about one magnetic run in fifty ended in another state."}, "notes": ["A learned potential took the relaxation's first steps, and DFT finished it. No distortion of lower symmetry was looked for, except any that an order of spins or orbitals brings, so the crystal may be unstable against one.", "The hull is built from a list of measured and predicted phases of these elements, in the same method. Most of those were relaxed by a learned potential and then loosely by DFT, which in a few left the potential's cell as it was.", "In our tests the cohesive energies of 22 transition metals missed by 0.4 eV per atom on average, and a compound carries its elements' errors in proportion.", "A label such as Zn1 counts that element's sites, in the structure's order.", "The formation energy is relative to hcp Zn, fcc Rh and O₂ molecules.", "Our list of phases has no other structure of this formula, so none was compared.", "Without a U, r²SCAN can turn an insulating oxide or halide with moments into a metal.", "r²SCAN can give a metal moments that are too large, or that the real one lacks, and can choose the wrong order."], "caution": "Some of these results are doubtful; see the notes after them.", "values": {"formation_energy_eV_per_atom": -1.236, "energy_above_hull_meV_per_atom": 9, "cohesive_energy_eV_per_atom": 4.34, "band_gap_eV": 0.0, "states_at_fermi_level_per_eV_per_atom": 0.2, "unenhanced_sommerfeld_coefficient_mJ_per_K2_per_mol_of_atoms": 0.46, "density_g_per_cm3": 6.86, "volume_Å3_per_atom": 10.94, "magnetic_order": "antiferromagnetic", "kind_of_order_is_decided_in_this_method": false, "net_moment_μB_per_formula_unit": 0.0, "dimensions_of_bonding": 3, "is_polar": false, "nearest_neighbours_Å": {"Zn–O": 1.96, "Rh–O": 2.02}, "neighbours": {"Zn1": "6 O at 2.09 Å [ZnO₆ octahedron, angles 85 to 95°]", "Zn2": "4 O (3 at 1.96 and 1 at 2.02 Å) [ZnO₄ tetrahedron]", "Rh": "6 O (4 at 2.02 and 2 at 2.05 Å) [RhO₆ octahedron, angles 84 to 96°]", "O1": "1 Zn at 2.02 Å and 3 Rh at 2.05 Å", "O2": "2 Zn at 1.96 and 2.09 Å and 2 Rh at 2.02 Å"}, "shortest_distances_of_other_pairs_Å": {"Zn–Rh": 2.98, "Rh–Rh": 3.03, "Zn–Zn": 3.43}, "lowest_mixture_of_other_formulas": [{"formula": "ZnRh2O4", "space_group": "Fd-3m", "share_of_atoms": 0.5, "formation_energy_eV_per_atom": -1.145, "structure_is_from": "the Materials Project"}, {"formula": "ZnO", "space_group": "P6_3mc", "share_of_atoms": 0.286, "formation_energy_eV_per_atom": -1.636, "structure_is_from": "the Materials Project"}, {"formula": "RhO2", "space_group": "P4_2/mnm", "share_of_atoms": 0.214, "formation_energy_eV_per_atom": -0.956, "structure_is_from": "the Materials Project"}], "energy_above_that_mixture_meV_per_atom": 9}, "structure": {"cell": {"a": 6.061, "c": 14.441}, "sites": [["Zn", "3a", 0, 0, 0], ["Zn", "6c", 0, 0, 0.3812], ["Rh", "9d", 0.5, 0, 0.5], ["O", "6c", 0, 0, 0.241], ["O", "18h", 0.1554, 0.8446, 0.0901]], "relaxed_in": "r²SCAN", "before_relaxation": {"source": "a calculated one from the Alexandria database", "space_group": "R-3m", "cell": {"a": 6.157, "c": 14.657}, "sites": [["Zn", "3a", 0, 0, 0], ["Zn", "6c", 0, 0, 0.382], ["Rh", "9d", 0.5, 0, 0.5], ["O", "6c", 0, 0, 0.2405], ["O", "18h", 0.1551, 0.8449, 0.0905]]}}, "notes_on_the_results": {"notes": ["The states at the Fermi level are averaged over about 0.1 eV. Its bands overlap so little that this average may be what gives it most of them, so they and the Sommerfeld coefficient are only rough.", "Through its 6 O, Zn1 shares edges with 6 Rh, and corners with 6 Zn (Zn–O–Zn 123°). Through its 4 O, Zn2 shares corners with 3 Zn (Zn–O–Zn 123°) and 9 Rh. Through its 6 O, Rh shares edges with 2 Zn and 4 Rh, and corners with 6 Zn.", "The relaxed crystal is itself among the listed phases, one from Alexandria.", "The magnetic order is undecided, since the lowest states are too close to rank with confidence.", "It has no gap, as the valence and conduction bands overlap, by at least 0.06 eV."]}, "run_times": {"relaxation_and_ground_state": ["The learned potential PET-MAD, first guess at the structure, which DFT may not use (14 atoms): 12 s on 4 vCPUs (AMD EPYC).", "r²SCAN single point, 3 runs (14 atoms): from 7 s (6×6×6 k-mesh, light settings) to 11 s (6×6×6 k-mesh, spin-polarised, light settings) on 4 vCPUs (AMD EPYC), summing to 27 s.", "r²SCAN single point, 7 runs (spin-polarised): from 9 s to 23 s (both of those: 28 atoms, 108 k-points, light settings) on 16 vCPUs (AMD EPYC), summing to 1.9 min.", "r²SCAN relaxation (14 atoms, 7×7×7 k-mesh, spin-polarised, 5 steps): 15 s on 16 vCPUs (AMD EPYC).", "r²SCAN single point with band energies, 2 runs (28 atoms, 338 k-points, spin-polarised): 20 s (bands at 11 k-points) and 39 s (bands at 98 k-points) on 16 vCPUs (AMD EPYC).", "Together these used 53 vCPU-minutes."]}}